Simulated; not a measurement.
{"material": "amorphous Si₈₇Ge₁₃ oxide", "family": "silicate glasses and oxynitrides", "design": {"base": "Si", "second": "Ge", "second_percent": 13, "third": null, "third_percent": 0, "fourth": null, "fourth_percent": 0, "nitrogen": 0}, "nominal_atomic_percent": {"Ge": 4.33, "O": 66.67, "Si": 29.0}, "method": "One cell of this glass, which learned potentials quenched from the melt and DFT then relaxed. One cell's values scatter about the glass's. Springs kept the hot anions from pairing. So fast a quench leaves more disorder than a real glass has, and the composition may really crystallise or unmix. VASP then calculated the cells in r²SCAN+rVV10 at one k-point, without spin. A cell counts as relaxed if no force is over 0.15 eV/Å. A learned potential proposes how the ions follow a strain or a field, and directions in which it slides are pinned. That can leave one cell's modulus a fifth too high. The moduli are Voigt's averages, an upper bound. Neighbours are counted within 1.32 times the cation's usual distance to its three nearest anions, and their means are over the cations. The mean bond length averages each kind of bond's median. The formation energy is from the elements' crystals and molecules, whose runs had their own cutoff and k-meshes, with no correction. The electrons' responses are plain r²SCAN's. The spectrum is of independent electrons on a finer mesh, with the empty bands raised by HSE06's shift. Tauc's line is fitted where α is 30,000 to 100,000 per cm, and no gap is given where it ends well below the cells' lowest transitions. The index is at 633 nm, from ε∞ in a finite field, with that spectrum's dispersion.", "check_against_measurements": {"summary": "Against measurements on dense films and bulk glasses of oxides and oxynitrides, this method's mean error, and its root-mean-square error in a change, were: density 1% low and 5% (45 cases); Young's modulus 18% low and 21% (29 cases); index 1% high and 3% (34 cases); dielectric constant κ 3% low and 37% (76 cases); Tauc gap 13% low and 23% (31 cases, and 1 with no value). Over amorphous materials of all sorts, they were 1% high and 2% for 50 bond lengths, and 1% high and 13% for 53 coordination numbers. No formation energy or thermal conductivity was compared.", "properties": {"density": {"bar": "met", "least_change_taken_as_resolved": "12%"}, "Young's modulus": {"bar": "missed, with an error in a change of 21% (23% among films), against a bar of 11% and 64% for predicting no change", "least_change_taken_as_resolved": "26%"}, "refractive index": {"bar": "missed, with an error in a change of 4.1% among films, against a bar of 3.5% and 19% for predicting no change", "least_change_taken_as_resolved": "7%"}, "dielectric constant κ": {"bar": "missed, with an error in a change of 37% (45% among films), against a bar of 15% and 90% for predicting no change", "least_change_taken_as_resolved": "57%"}, "Tauc gap": {"bar": "missed, with an error in a change of 23%, against a bar of 9% and 39% for predicting no change", "least_change_taken_as_resolved": "26%"}, "mean bond length": {"bar": "missed, with an error in a change of 2.7% among films, against a bar of 2% and 22% for predicting no change", "least_change_taken_as_resolved": "4%"}, "mean coordination number": {"bar": "missed, with an error in a change of 13% (15% among films), against a bar of 10% and 69% for predicting no change", "least_change_taken_as_resolved": "17%"}}}, "atoms_in_the_cell": {"Ge": 4, "O": 66, "Si": 29}, "density_g_per_cm3": 2.558, "youngs_modulus_gpa": 72.047, "mean_coordination": 4.0, "mean_bond_length_angstrom": 1.633, "formation_energy_ev_per_atom": -2.836, "static_dielectric_constant": 4.247, "refractive_index": 1.508, "tauc_gap_ev": 7.152, "bulk_modulus_gpa": 40.564, "shear_modulus_gpa": 29.921, "electronic_dielectric_constant": 2.251, "hse06_gap_between_levels_at_gamma_ev": 6.871, "failures": [], "structure_from_the_learned_potential": {"cubic_cell_side_angstrom": 11.215, "positions_angstrom": {"Ge": [[7.099, 3.77, 6.635], [7.922, 2.529, 1.706], [6.014, 9.589, 0.355], [1.407, 11.001, 3.291]], "O": [[4.776, 3.158, 4.32], [10.313, 6.801, 2.08], [2.024, 7.337, 5.355], [4.851, 10.417, 1.326], [9.167, 5.545, 4.208], [5.67, 0.795, 4.757], [8.046, 9.965, 8.352], [5.301, 8.298, 10.698], [2.334, 10.941, 1.829], [7.937, 4.852, 9.547], [6.526, 10.697, 10.331], [5.51, 5.856, 0.292], [4.174, 1.406, 2.549], [1.249, 9.315, 3.691], [10.176, 5.901, 9.013], [3.786, 8.345, 3.76], [0.173, 5.915, 6.765], [0.645, 4.705, 1.861], [10.447, 3.432, 9.724], [7.27, 8.96, 1.377], [1.527, 11.048, 7.09], [0.753, 6.444, 11.184], [6.243, 7.85, 3.578], [7.355, 10.346, 3.567], [10.641, 10.54, 0.494], [9.706, 5.108, 0.276], [3.081, 4.475, 2.827], [2.227, 0.523, 4.662], [6.714, 1.832, 2.723], [10.864, 7.329, 4.626], [7.358, 3.821, 4.904], [3.202, 6.918, 10.343], [5.564, 3.136, 7.076], [0.215, 1.788, 0.317], [6.511, 9.98, 5.978], [10.401, 1.026, 6.953], [5.409, 9.446, 8.18], [7.759, 7.434, 8.852], [1.902, 6.86, 2.774], [1.198, 8.924, 10.63], [8.355, 2.705, 7.266], [4.16, 2.377, 9.086], [11.023, 10.591, 9.025], [9.781, 2.938, 5.103], [3.704, 1.315, 6.784], [4.679, 5.859, 4.415], [11.142, 0.589, 2.755], [6.059, 0.735, 8.082], [5.519, 6.178, 9.036], [1.18, 7.267, 8.695], [2.004, 3.281, 10.437], [1.053, 5.04, 4.456], [9.708, 8.72, 10.115], [10.009, 8.092, 7.637], [5.675, 4.501, 2.38], [8.733, 8.168, 3.489], [7.197, 5.432, 7.143], [5.105, 7.825, 6.016], [0.894, 1.674, 8.865], [7.06, 3.461, 0.487], [8.908, 3.56, 2.679], [4.422, 3.544, 0.198], [8.268, 0.748, 5.453], [3.762, 10.038, 6.133], [3.469, 1.124, 11.213], [8.997, 1.264, 1.179]], "Si": [[10.992, 6.837, 8.023], [7.098, 5.975, 8.668], [4.959, 7.45, 4.447], [8.84, 3.966, 4.233], [10.961, 5.779, 1.03], [6.533, 10.514, 8.717], [1.647, 7.395, 10.242], [10.989, 9.699, 10.384], [9.726, 6.929, 3.573], [5.147, 9.332, 6.585], [0.554, 2.574, 10.159], [3.486, 2.592, 10.523], [5.339, 1.835, 3.573], [10.556, 0.766, 1.219], [9.233, 1.832, 6.194], [2.807, 0.134, 6.146], [5.693, 4.33, 0.779], [0.331, 0.471, 7.96], [4.833, 6.808, 10.38], [0.724, 6.36, 5.344], [7.004, 11.106, 4.942], [3.738, 0.369, 1.395], [1.688, 5.246, 2.967], [4.886, 1.842, 7.758], [7.372, 8.84, 2.994], [4.54, 4.533, 3.52], [9.526, 4.763, 9.923], [8.871, 8.595, 8.713], [2.209, 8.035, 3.877]]}}, "structure_relaxed_by_dft": {"cubic_cell_side_angstrom": 11.194, "positions_angstrom": {"Ge": [[7.09, 3.775, 6.615], [7.9, 2.523, 1.701], [6.014, 9.577, 0.355], [1.404, 10.975, 3.286]], "O": [[4.765, 3.156, 4.322], [10.294, 6.789, 2.084], [2.044, 7.311, 5.343], [4.86, 10.418, 1.327], [9.158, 5.538, 4.207], [5.651, 0.792, 4.76], [8.044, 9.96, 8.327], [5.27, 8.299, 10.685], [2.332, 10.895, 1.825], [7.895, 4.839, 9.519], [6.539, 10.683, 10.314], [5.515, 5.856, 0.286], [4.149, 1.412, 2.551], [1.243, 9.289, 3.688], [10.137, 5.884, 8.991], [3.788, 8.341, 3.743], [0.182, 5.887, 6.756], [0.63, 4.679, 1.857], [10.411, 3.419, 9.708], [7.271, 8.937, 1.369], [1.529, 11.022, 7.078], [0.739, 6.417, 11.162], [6.243, 7.831, 3.567], [7.337, 10.335, 3.555], [10.62, 10.521, 0.497], [9.664, 5.096, 0.274], [3.086, 4.456, 2.796], [2.231, 0.518, 4.651], [6.696, 1.826, 2.724], [10.863, 7.311, 4.627], [7.341, 3.813, 4.881], [3.189, 6.896, 10.329], [5.556, 3.148, 7.062], [0.209, 1.795, 0.329], [6.508, 9.957, 5.975], [10.381, 1.019, 6.948], [5.405, 9.43, 8.178], [7.735, 7.431, 8.839], [1.905, 6.836, 2.762], [1.195, 8.903, 10.629], [8.348, 2.718, 7.259], [4.151, 2.388, 9.071], [10.998, 10.548, 9.002], [9.771, 2.934, 5.093], [3.696, 1.321, 6.77], [4.664, 5.852, 4.396], [11.121, 0.593, 2.755], [6.05, 0.746, 8.063], [5.495, 6.179, 9.007], [1.163, 7.25, 8.686], [1.992, 3.289, 10.417], [1.066, 5.016, 4.445], [9.688, 8.689, 10.099], [9.983, 8.071, 7.607], [5.683, 4.491, 2.375], [8.732, 8.169, 3.499], [7.19, 5.443, 7.111], [5.101, 7.801, 6.01], [0.889, 1.655, 8.865], [7.05, 3.449, 0.471], [8.895, 3.557, 2.665], [4.41, 3.552, 0.2], [8.251, 0.754, 5.448], [3.764, 10.017, 6.123], [3.452, 1.13, 0.0], [8.97, 1.251, 1.181]], "Si": [[10.963, 6.815, 8.003], [7.073, 5.976, 8.64], [4.957, 7.438, 4.436], [8.83, 3.961, 4.22], [10.924, 5.758, 1.03], [6.532, 10.51, 8.698], [1.637, 7.375, 10.232], [10.965, 9.674, 10.372], [9.716, 6.925, 3.58], [5.144, 9.308, 6.581], [0.545, 2.573, 10.146], [3.474, 2.599, 10.505], [5.319, 1.83, 3.574], [10.53, 0.766, 1.223], [9.221, 1.834, 6.189], [2.808, 0.132, 6.136], [5.691, 4.328, 0.771], [0.332, 0.458, 7.95], [4.819, 6.803, 10.359], [0.743, 6.334, 5.339], [6.991, 11.086, 4.936], [3.727, 0.37, 1.395], [1.69, 5.218, 2.951], [4.876, 1.853, 7.742], [7.371, 8.826, 2.987], [4.539, 4.523, 3.507], [9.484, 4.747, 9.901], [8.855, 8.584, 8.691], [2.213, 8.015, 3.864]]}}, "run_times": ["melt and quench on the learned potential PET-MAD-S 1.6 (with VASP's single points, to correct its pressure), 6 runs (99 to 102 atoms): 5,363 to 8,078 s each on 4 vCPUs (AMD EPYC).", "r²SCAN+rVV10 relaxation in VASP, 6 runs (99 to 102 atoms): 423 to 1,397 s each on 16 vCPUs (AMD EPYC, Intel Xeon).", "r²SCAN response to a field in VASP, 4 runs (99 to 102 atoms): 968 to 1,791 s each on 16 vCPUs (AMD EPYC, Intel Xeon).", "r²SCAN+rVV10 force constants in VASP, 4 runs (99 to 102 atoms): 893 to 1,333 s each on 16 vCPUs (AMD EPYC).", "r²SCAN+rVV10 elastic constants in VASP, 6 runs (99 to 102 atoms): 1,901 to 2,246 s each on 16 vCPUs (AMD EPYC, Intel Xeon).", "HSE06 levels in VASP, 4 runs (99 to 102 atoms): 153 to 191 s each on 16 vCPUs (AMD EPYC, Intel Xeon).", "r²SCAN optical spectrum in VASP, 4 runs (99 to 102 atoms): 364 to 609 s each on 16 vCPUs (AMD EPYC, Intel Xeon).", "r²SCAN response to a field in VASP (again, by damped steps, as the Born charges had missed their sum rule), 3 runs (99 to 102 atoms): 1,097 to 2,611 s each on 16 vCPUs (AMD EPYC, Intel Xeon)."]}